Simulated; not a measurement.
{"formula": "K2Nb3Br9", "space_group": "C2/m", "property": "electric field gradients and quadrupole couplings", "method": {"name": "r²SCAN+rVV10", "program": "dft", "known_error": "In our tests on 74 crystals, 83 quadrupole couplings of various elements lay typically 10% from the measured ones, and within 25% four times in five, though small ones can be far off."}, "notes": ["The gradients are for atoms at rest. Vzz is the tensor's principal value of largest size. A coupling is the size of eQVzz/h, for the isotope's tabulated quadrupole moment Q (Stone, IAEA, INDC(NDS)-0833, 2021). A site's number counts its element's sites in the structure's order.", "The remaining notes are on the crystal's structure and ground state.", "The gap of a halide in r²SCAN+rVV10 is typically 25 to 35% too narrow, by our tests."], "caution": "Some of these results are doubtful; see the notes after them.", "values": {"sites": {"K": {"Vzz_1e21_V_per_m2": -1.4, "asymmetry": 0.95, "isotope": "39K", "quadrupole_coupling_size_MHz": 2.04, "highest_NQR_line_MHz": 1.17}, "Nb1": {"Vzz_1e21_V_per_m2": -8.14, "asymmetry": 0.01, "isotope": "93Nb", "quadrupole_coupling_size_MHz": 63.0, "highest_NQR_line_MHz": 10.5}, "Nb2": {"Vzz_1e21_V_per_m2": -6.78, "asymmetry": 0.26, "isotope": "93Nb", "quadrupole_coupling_size_MHz": 52.5, "highest_NQR_line_MHz": 8.7}, "Br1": {"Vzz_1e21_V_per_m2": -19.6, "asymmetry": 0.88, "Vzz_axis": "at 87° to its shortest bond (to Nb)", "isotope": "79Br", "quadrupole_coupling_size_MHz": 146, "highest_NQR_line_MHz": 82.1}, "Br2": {"Vzz_1e21_V_per_m2": -19.1, "asymmetry": 0.9, "Vzz_axis": "at 89° to its shortest bond (to Nb)", "isotope": "79Br", "quadrupole_coupling_size_MHz": 143, "highest_NQR_line_MHz": 80.5}, "Br3": {"Vzz_1e21_V_per_m2": 24.5, "asymmetry": 0.21, "Vzz_axis": "towards a neighbouring Nb", "isotope": "79Br", "quadrupole_coupling_size_MHz": 183, "highest_NQR_line_MHz": 92.2}, "Br4": {"Vzz_1e21_V_per_m2": -20.0, "asymmetry": 0.76, "Vzz_axis": "at 90° to its shortest bond (to Nb)", "isotope": "79Br", "quadrupole_coupling_size_MHz": 149, "highest_NQR_line_MHz": 81.4}, "Br5": {"Vzz_1e21_V_per_m2": 20.9, "asymmetry": 0.15, "Vzz_axis": "towards a neighbouring Nb", "isotope": "79Br", "quadrupole_coupling_size_MHz": 156, "highest_NQR_line_MHz": 78.4}, "Br6": {"Vzz_1e21_V_per_m2": -19.3, "asymmetry": 0.87, "Vzz_axis": "at 87° to its shortest bond (to Nb)", "isotope": "79Br", "quadrupole_coupling_size_MHz": 144, "highest_NQR_line_MHz": 80.6}}}, "structure": {"cell": {"a": 10.694, "b": 16.894, "c": 9.937, "beta": 115.86}, "sites": [["K", "8j", 0.0989, 0.1598, 0.3252], ["Nb", "4i", 0.3886, 0, 0.1297], ["Nb", "8j", 0.1319, 0.4127, 0.1381], ["Br", "4g", 0, 0.2852, 0], ["Br", "4i", 0.173, 0, 0.662], ["Br", "4i", 0.2381, 0, 0.2995], ["Br", "8j", 0.0265, 0.3929, 0.3266], ["Br", "8j", 0.1901, 0.2065, 0.6742], ["Br", "8j", 0.2028, 0.1083, 0.99]], "relaxed_in": "r²SCAN+rVV10", "starting_structure": "a calculated one from the Materials Project"}, "ground_state": {"method": "r²SCAN+rVV10", "program": "dft", "energy_above_hull_meV_per_atom": 0, "magnetic_order": "none"}, "notes_on_the_results": {"notes": ["By Löwdin's projections, Br3's p orbital along the axis of Vzz holds 1.73 electrons, and the two across it 1.95 each on average; Br4's p orbital along the axis of Vzz holds 1.86 electrons, and the two across it 1.68 each on average; Br5's p orbital along the axis of Vzz holds 1.75 electrons, and the two across it 1.94 each on average. These counts move charge from anions to cations, so they compare only between sites with like neighbours, and to about 0.03 electron. In our tests such counts followed large changes of a gradient, but not always those of about 10%.", "Where the asymmetry is near 1, Vzz's sign and axis say little."]}, "run_times": {"this_property": ["r²SCAN+rVV10 single point with electric field gradients (28 atoms, 60 k-points): 22 s on 16 vCPUs (AMD EPYC).", "r²SCAN+rVV10 single point (28 atoms, 60 k-points): 33 s on 16 vCPUs (AMD EPYC).", "Together these used 15 vCPU-minutes."]}}